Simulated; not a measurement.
{"material": "amorphous Al₀.₉Si₀.₁O₁.₅₅ on monolayer MoS₂", "family": "amorphous insulators on monolayer channels", "design": {"channel": "MoS2", "host": "Al", "guest": "Si", "share": 0.1, "nitrogen": 0}, "what": "one periodic stack of amorphous Al₀.₉Si₀.₁O₁.₅₅ and monolayer MoS₂, with two interfaces", "formula": "Al48Mo12H8O86S24Si5", "method": "A stack is periodic, with one perfect trigonal prismatic sheet of 12 formula units between the two faces of a film of the insulator. The film was melted and quenched alone by the learned potential PET-MAD, with every mass set to 25 u, and four hydrogens on each face, which extra anions balance (two H₂O in an oxide). Restraints kept it within 21 Å, the anions apart, and each hydrogen on an anion near its face. That potential, with D3's dispersion, laid the sheet on the film and set the stack's height. Then r²SCAN+rVV10 relaxed its atoms for up to about eight steps at Γ, and r²SCAN at one other k-point lined up the sheet and the film's middle by the potentials at their atoms. The insulator's edges are medians over 6 cells of the glass alone, which PET-MAD quenched and r²SCAN relaxed. They are from PBE0 with 1/ε∞ of exact exchange, in one snapshot of PET-MAD's zero-point and 300 K vibrations. The sheet is cut from the 2H crystal, as r²SCAN+rVV10 relaxes that. Its edges are the free sheet's in HSE06, each moved as spin–orbit coupling moves r²SCAN's. The code is our DFT code, but for the crystal, the spin–orbit shifts and the glass's ε∞, which are VASP's.", "check_against_measurements": {"summary": "This method failed its check, against 20 barriers for holes by photoemission on MoS₂ and WS₂ of one or more layers. A change of insulator was 1.31 eV off (root mean square), where 0.5 was allowed and predicting no change gives 1.28. The values were 1.0 eV off, and the worst, one each of TiO₂ and ZnO, 2.5 eV. Three changes of channel on silica were 0.95 eV off, against 0.57. Six conduction edges by internal photoemission were from 0.4 eV too low to 1.4 eV too high. These figures are from before hydrogen was tethered to the anions in the melt. The channel's gap, which the barrier for electrons subtracts, is unchecked, as are the density, the permittivity and the bonds.", "properties": {}}, "caveats": ["The barriers rest on the dipoles of the film's faces, which the potential and the assumed amount of hydrogen set, and the standard errors leave that out. The potential feels no long-range field, and nothing keeps a film unpolarised. So a stack's barriers are for the film's middle, between faces whose own can differ by 2 eV. An insulator that is grown on a sheet may meet it quite differently, and its screening of the sheet's gap isn't included.", "A stack has a gap if r²SCAN gives it over 0.3 eV at its one k-point. The others are averaged in, and the mean is unsound if they are the majority.", "By our own rule, a cell is partly crystallised if its cations' strongest Bragg peak is over half a perfect crystal's. Glassy ones have 0.15 to 0.4 of it, and some lie between.", "The hybrid's gaps of these glasses can miss those of real films by about 2 eV either way. Silica's is 9.9 eV against a measured 8.9 (Afanas'ev and Stesmans, 2000).", "The quick quench leaves defects in some films, such as molecules of water, or silicon with under four anions."], "against_photoemission": "This very pair wasn't compared. In the check's Al₂O₃ on monolayer MoS₂, the insulator's conduction edge over the channel's valence edge is 0.31 eV above one group's measured value, and the barrier for holes is 0.61 eV below one group's measured value. In the check's Al₂O₃ on multilayer MoS₂, the barrier for holes is within 0.1 eV of the median of 2 series of measurements (whose values span 0.0 eV). This design may miss by another amount.", "this_stack": {"electron_barrier_ev": 1.706, "hole_barrier_ev": 3.708, "r2scan_gap_at_one_k_point_ev": 2.065}, "mean_of_all_stacks": {"electron_barrier_ev": 2.231, "hole_barrier_ev": 3.182, "percent_with_a_gap": 93.75}, "partly_crystallised": false, "strongest_bragg_peak_of_the_cations": 0.178, "closest_pair_across_without_hydrogen": {"atoms": "S–O", "angstrom": 2.92}, "hydrogens_on_no_anion": 0, "oxygens_with_two_or_more_hydrogens": 0, "silicons_with_under_four_anions": 0, "quench_ps": 13.8, "structure_from_learned_potential": {"lattice_angstrom": [[11.0, 0.0, 0.0], [-5.5, 9.526, 0.0], [0.0, 0.0, 24.757]], "sites_fractional": [["Mo", 0.1558, 0.6815, 0.0621], ["S", 0.8212, 0.3473, 1.0], ["S", 0.8244, 0.3481, 0.1258], ["Mo", 0.3225, 0.0139, 0.0645], ["S", 0.9888, 0.6813, 0.0002], ["S", 0.9902, 0.6805, 0.1259], ["Mo", 0.1561, 0.1803, 0.0633], ["S", 0.8236, 0.847, 0.0004], ["S", 0.8228, 0.8483, 0.1263], ["Mo", 0.3222, 0.5147, 0.0627], ["S", 0.991, 0.1797, 0.9993], ["S", 0.9898, 0.1818, 0.1252], ["Mo", 0.4895, 0.8481, 0.0627], ["S", 0.1569, 0.5153, 0.9989], ["S", 0.1544, 0.5152, 0.1238], ["Mo", 0.4899, 0.3486, 0.0652], ["S", 0.1565, 0.0131, 0.0015], ["S", 0.1552, 0.0143, 0.1269], ["Mo", 0.6571, 0.6814, 0.0634], ["S", 0.3247, 0.3473, 0.0011], ["S", 0.3213, 0.3487, 0.1266], ["Mo", 0.8244, 0.0142, 0.0628], ["S", 0.4903, 0.6813, 0.0001], ["S", 0.4891, 0.6826, 0.1253], ["Mo", 0.6565, 0.181, 0.0638], ["S", 0.3234, 0.8498, 0.0002], ["S", 0.3226, 0.8459, 0.126], ["Mo", 0.8237, 0.5145, 0.0632], ["S", 0.4874, 0.1831, 0.0031], ["S", 0.4905, 0.181, 0.1274], ["Mo", 0.989, 0.8468, 0.0636], ["S", 0.6556, 0.5132, 0.0011], ["S", 0.659, 0.5164, 0.1266], ["Mo", 0.9894, 0.3474, 0.0617], ["S", 0.6577, 0.0144, 0.0008], ["S", 0.6573, 0.0137, 0.1257], ["Al", 0.1769, 0.3324, 0.3451], ["Al", 0.1375, 0.1678, 0.8675], ["O", 0.6675, 0.4822, 0.656], ["O", 0.7753, 0.4368, 0.7431], ["O", 0.5267, 0.9384, 0.5517], ["O", 0.0758, 0.4064, 0.3273], ["Al", 0.6111, 0.0812, 0.3134], ["O", 0.842, 0.5463, 0.35], ["O", 0.1699, 0.1115, 0.6167], ["O", 0.4614, 0.2318, 0.7194], ["Al", 0.8879, 0.4189, 0.6972], ["O", 0.4642, 0.8762, 0.8436], ["O", 0.9216, 0.7033, 0.5583], ["O", 0.9313, 0.4, 0.5221], ["Al", 0.467, 0.7463, 0.8056], ["O", 0.0588, 0.2302, 0.6804], ["Si", 0.3126, 0.1352, 0.5856], ["Al", 0.6045, 0.1308, 0.5426], ["Al", 0.8503, 0.1147, 0.677], ["O", 0.5695, 0.5313, 0.7387], ["O", 0.4885, 0.7956, 0.7358], ["O", 0.9915, 0.0722, 0.825], ["Al", 0.8817, 0.3629, 0.5941], ["Al", 0.8027, 0.9983, 0.8098], ["Al", 0.865, 0.598, 0.7856], ["O", 0.0216, 0.6259, 0.4409], ["O", 0.2847, 0.9316, 0.4182], ["Al", 0.9063, 0.1007, 0.2936], ["O", 0.0575, 0.191, 0.5277], ["Al", 0.7064, 0.6522, 0.6882], ["O", 0.2704, 0.8528, 0.5118], ["O", 0.6902, 0.2957, 0.579], ["O", 0.8644, 0.0759, 0.7441], ["O", 0.8644, 0.9345, 0.2768], ["O", 0.6347, 0.1286, 0.2466], ["O", 0.9475, 0.4747, 0.253], ["Al", 0.4359, 0.4621, 0.5482], ["O", 0.5006, 0.2973, 0.2476], ["O", 0.4286, 0.3084, 0.5885], ["Al", 0.2015, 0.2108, 0.4861], ["O", 0.5302, 0.1244, 0.7998], ["O", 0.6824, 0.9611, 0.6583], ["O", 0.501, 0.5493, 0.2231], ["Al", 0.1922, 0.5349, 0.5603], ["Al", 0.0168, 0.9484, 0.6514], ["Si", 0.0402, 0.4004, 0.2625], ["O", 0.2618, 0.1081, 0.5225], ["O", 0.7379, 0.5803, 0.8375], ["O", 0.2999, 0.3544, 0.2938], ["O", 0.0638, 0.3692, 0.5932], ["Al", 0.1251, 0.8666, 0.7265], ["O", 0.3104, 0.6986, 0.4063], ["O", 0.622, 0.5337, 0.5475], ["O", 0.3258, 0.3891, 0.4947], ["Al", 0.7074, 0.7925, 0.4186], ["Al", 0.9817, 0.6101, 0.2971], ["O", 0.182, 0.6795, 0.5887], ["O", 0.5733, 0.1929, 0.356], ["Al", 0.9341, 0.2398, 0.5069], ["O", 0.8105, 0.7046, 0.7509], ["Al", 0.3357, 0.566, 0.4414], ["O", 0.2946, 0.9579, 0.7463], ["O", 0.7455, 0.4129, 0.4361], ["O", 0.0511, 0.7049, 0.7622], ["O", 0.4684, 0.5837, 0.8243], ["Si", 0.5268, 0.9033, 0.6876], ["O", 0.8441, 0.7985, 0.6501], ["Al", 0.3509, 0.5143, 0.2578], ["O", 0.5082, 0.139, 0.4907], ["Al", 0.1041, 0.586, 0.7863], ["Al", 0.7794, 0.695, 0.5259], ["Al", 0.6007, 0.3972, 0.7202], ["Si", 0.4487, 0.0895, 0.7431], ["Al", 0.406, 0.2788, 0.3057], ["O", 0.0477, 0.1512, 0.3417], ["O", 0.3723, 0.0329, 0.5993], ["Al", 0.0498, 0.1307, 0.7539], ["Al", 0.6644, 0.9354, 0.517], ["O", 0.7312, 0.0855, 0.8423], ["Si", 0.5675, 0.0433, 0.8467], ["Al", 0.8401, 0.7903, 0.3105], ["Al", 0.6219, 0.406, 0.5929], ["O", 0.0668, 0.9946, 0.7213], ["O", 0.1863, 0.314, 0.7711], ["O", 0.2208, 0.5755, 0.4913], ["Al", 0.7375, 0.8563, 0.6197], ["O", 0.4139, 0.8065, 0.6398], ["O", 0.7996, 0.7118, 0.4548], ["O", 0.2199, 0.0737, 0.8726], ["O", 0.5435, 0.1139, 0.9005], ["Al", 0.8075, 0.0797, 0.4069], ["O", 0.6861, 0.7124, 0.3524], ["Al", 0.3215, 0.7346, 0.3353], ["Al", 0.3787, 0.0322, 0.3613], ["O", 0.7694, 0.1206, 0.5353], ["O", 0.7249, 0.8276, 0.5471], ["Al", 0.4159, 0.6413, 0.645], ["Al", 0.9052, 0.436, 0.4536], ["O", 0.2113, 0.3431, 0.8775], ["Al", 0.6442, 0.6455, 0.7968], ["O", 0.2995, 0.5177, 0.6853], ["Al", 0.048, 0.0147, 0.3812], ["O", 0.9469, 0.2333, 0.247], ["O", 0.7646, 0.0888, 0.3394], ["O", 0.1575, 0.7054, 0.3154], ["O", 0.8754, 0.9653, 0.4086], ["O", 0.4085, 0.6367, 0.3144], ["O", 0.9133, 0.038, 0.6223], ["Al", 0.0272, 0.6888, 0.6067], ["O", 0.5368, 0.0499, 0.7], ["Al", 0.3463, 0.8586, 0.5782], ["O", 0.1917, 0.4827, 0.2316], ["O", 0.5239, 0.6476, 0.4314], ["Al", 0.9024, 0.6708, 0.4063], ["O", 0.8348, 0.2625, 0.6591], ["O", 0.2955, 0.1122, 0.333], ["O", 0.1659, 0.1128, 0.4305], ["Al", 0.1557, 0.3934, 0.7139], ["Al", 0.2874, 0.4534, 0.8233], ["Al", 0.497, 0.5658, 0.3621], ["O", 0.976, 0.8282, 0.364], ["O", 0.2582, 0.5983, 0.8068], ["O", 0.3641, 0.5584, 0.5794], ["O", 0.9293, 0.5161, 0.6352], ["Al", 0.6697, 0.3848, 0.3716], ["O", 0.4435, 0.9286, 0.3292], ["O", 0.9021, 0.2531, 0.4382], ["Al", 0.2126, 0.7369, 0.4528], ["O", 0.9557, 0.5268, 0.8307], ["O", 0.6661, 0.9348, 0.4471], ["O", 0.677, 0.8189, 0.8088], ["O", 0.898, 0.7012, 0.2651], ["Al", 0.0684, 0.2051, 0.6046], ["O", 0.0394, 0.4551, 0.7338], ["O", 0.303, 0.439, 0.3925], ["O", 0.0932, 0.8324, 0.6541], ["Al", 0.3328, 0.0198, 0.4803], ["O", 0.5934, 0.6937, 0.6471], ["O", 0.532, 0.4193, 0.3533], ["H", 0.9199, 0.7371, 0.2288], ["H", 0.7304, 0.1848, 0.2341], ["H", 0.5489, 0.2451, 0.2413], ["H", 0.5189, 0.4711, 0.2227], ["H", 0.7141, 0.5341, 0.872], ["H", 0.3107, 0.1049, 0.8885], ["H", 0.9067, 0.4354, 0.8474], ["H", 0.5866, 0.1013, 0.9323]]}, "structure_after_r2scan": {"lattice_angstrom": [[11.0, 0.0, 0.0], [-5.5, 9.526, 0.0], [0.0, 0.0, 24.757]], "sites_fractional": [["Mo", 0.1477, 0.7568, 0.0538], ["S", 0.8143, 0.4223, 0.9905], ["S", 0.814, 0.4237, 0.1171], ["Mo", 0.3138, 0.0902, 0.0526], ["S", 0.9814, 0.7566, 0.9904], ["S", 0.9805, 0.7567, 0.1167], ["Mo", 0.148, 0.258, 0.0536], ["S", 0.8137, 0.9241, 0.9908], ["S", 0.815, 0.9225, 0.1177], ["Mo", 0.3146, 0.5906, 0.0549], ["S", 0.9803, 0.2567, 0.9911], ["S", 0.983, 0.2584, 0.1176], ["Mo", 0.4806, 0.9227, 0.0549], ["S", 0.1483, 0.5901, 0.9911], ["S", 0.1472, 0.5908, 0.1175], ["Mo", 0.4813, 0.4236, 0.0537], ["S", 0.1448, 0.0916, 0.9891], ["S", 0.1477, 0.0901, 0.1159], ["Mo", 0.6479, 0.7571, 0.0541], ["S", 0.3158, 0.4263, 0.9915], ["S", 0.3146, 0.4225, 0.117], ["Mo", 0.816, 0.0903, 0.0551], ["S", 0.4805, 0.7568, 0.9914], ["S", 0.4819, 0.7564, 0.1181], ["Mo", 0.6474, 0.2568, 0.0541], ["S", 0.3144, 0.9221, 0.9909], ["S", 0.3135, 0.9247, 0.117], ["Mo", 0.8149, 0.5898, 0.0532], ["S", 0.4814, 0.2581, 0.9903], ["S", 0.4792, 0.2554, 0.1165], ["Mo", 0.9802, 0.9233, 0.0533], ["S", 0.6478, 0.5905, 0.9904], ["S", 0.6495, 0.59, 0.116], ["Mo", 0.9812, 0.4237, 0.0541], ["S", 0.6497, 0.0887, 0.9931], ["S", 0.648, 0.0907, 0.1178], ["Al", 0.2005, 0.3221, 0.3466], ["Al", 0.1411, 0.1362, 0.8725], ["O", 0.6631, 0.4601, 0.6593], ["O", 0.7644, 0.4104, 0.7459], ["O", 0.5246, 0.9245, 0.5506], ["O", 0.0973, 0.3936, 0.3297], ["Al", 0.6377, 0.073, 0.3173], ["O", 0.8542, 0.5358, 0.348], ["O", 0.1641, 0.0854, 0.624], ["O", 0.4492, 0.2068, 0.7166], ["Al", 0.8779, 0.3917, 0.7005], ["O", 0.4545, 0.8576, 0.8446], ["O", 0.9097, 0.6749, 0.5637], ["O", 0.9254, 0.393, 0.5266], ["Al", 0.4599, 0.7261, 0.8079], ["O", 0.0511, 0.2133, 0.679], ["Si", 0.3071, 0.1087, 0.5931], ["Al", 0.5973, 0.1147, 0.5402], ["Al", 0.8497, 0.0939, 0.681], ["O", 0.5609, 0.5065, 0.742], ["O", 0.4765, 0.7769, 0.7382], ["O", 0.9832, 0.0444, 0.8335], ["Al", 0.8657, 0.3373, 0.5966], ["Al", 0.7961, 0.9786, 0.8148], ["Al", 0.8536, 0.57, 0.7897], ["O", 0.0336, 0.6124, 0.442], ["O", 0.3003, 0.9134, 0.4162], ["Al", 0.932, 0.0918, 0.3013], ["O", 0.0442, 0.149, 0.5293], ["Al", 0.6989, 0.6276, 0.6923], ["O", 0.2651, 0.8386, 0.5111], ["O", 0.679, 0.2736, 0.5807], ["O", 0.8669, 0.0586, 0.7494], ["O", 0.8886, 0.9248, 0.2865], ["O", 0.661, 0.117, 0.2503], ["O", 0.9607, 0.4563, 0.2569], ["Al", 0.4241, 0.4308, 0.5513], ["O", 0.537, 0.2998, 0.251], ["O", 0.4215, 0.2834, 0.5943], ["Al", 0.1932, 0.1743, 0.492], ["O", 0.536, 0.1032, 0.7919], ["O", 0.6808, 0.9363, 0.6642], ["O", 0.5122, 0.5527, 0.2203], ["Al", 0.1865, 0.5127, 0.5602], ["Al", 0.0096, 0.922, 0.6566], ["Si", 0.058, 0.3867, 0.265], ["O", 0.2522, 0.0796, 0.5316], ["O", 0.7258, 0.5534, 0.8411], ["O", 0.3198, 0.3463, 0.2936], ["O", 0.0505, 0.3327, 0.5861], ["Al", 0.1174, 0.8388, 0.731], ["O", 0.3201, 0.6854, 0.4068], ["O", 0.6114, 0.5097, 0.5504], ["O", 0.3143, 0.3512, 0.4987], ["Al", 0.7198, 0.7825, 0.4236], ["Al", 0.9989, 0.5987, 0.2978], ["O", 0.1775, 0.6581, 0.5887], ["O", 0.6008, 0.1858, 0.3597], ["Al", 0.9455, 0.2355, 0.5165], ["O", 0.8014, 0.6792, 0.7554], ["Al", 0.3441, 0.5561, 0.4418], ["O", 0.2901, 0.9302, 0.7457], ["O", 0.7687, 0.4256, 0.4355], ["O", 0.0412, 0.6778, 0.7674], ["O", 0.4606, 0.563, 0.8265], ["Si", 0.5197, 0.8792, 0.6878], ["O", 0.8364, 0.7738, 0.6558], ["Al", 0.3647, 0.5067, 0.2582], ["O", 0.4942, 0.1238, 0.491], ["Al", 0.0916, 0.5561, 0.7906], ["Al", 0.7716, 0.6713, 0.53], ["Al", 0.5902, 0.3713, 0.7225], ["Si", 0.4408, 0.0646, 0.7385], ["Al", 0.4305, 0.275, 0.3055], ["O", 0.0747, 0.1403, 0.3508], ["O", 0.3629, 0.0034, 0.6055], ["Al", 0.0466, 0.1009, 0.7634], ["Al", 0.6702, 0.9243, 0.5212], ["O", 0.7208, 0.0655, 0.8459], ["Si", 0.5572, 0.0252, 0.8443], ["Al", 0.857, 0.7733, 0.3161], ["Al", 0.6133, 0.3845, 0.5964], ["O", 0.0597, 0.9681, 0.7269], ["O", 0.1772, 0.2877, 0.7735], ["O", 0.2257, 0.5539, 0.492], ["Al", 0.7314, 0.8311, 0.6242], ["O", 0.4143, 0.7822, 0.6382], ["O", 0.8033, 0.6956, 0.4597], ["O", 0.2359, 0.0629, 0.8507], ["O", 0.5161, 0.1048, 0.8906], ["Al", 0.8267, 0.0727, 0.4142], ["O", 0.7008, 0.7025, 0.3571], ["Al", 0.3394, 0.7269, 0.3362], ["Al", 0.4038, 0.0255, 0.3634], ["O", 0.7702, 0.1119, 0.5386], ["O", 0.7197, 0.807, 0.5513], ["Al", 0.4073, 0.6143, 0.6468], ["Al", 0.9182, 0.4256, 0.4572], ["O", 0.2121, 0.3124, 0.8798], ["Al", 0.6366, 0.6235, 0.8002], ["O", 0.2861, 0.4995, 0.6886], ["Al", 0.0588, 0.9916, 0.3883], ["O", 0.9717, 0.2178, 0.2521], ["O", 0.7906, 0.0824, 0.3458], ["O", 0.1759, 0.6951, 0.3146], ["O", 0.8947, 0.9578, 0.4168], ["O", 0.4232, 0.6252, 0.3165], ["O", 0.907, 0.0103, 0.6261], ["Al", 0.0217, 0.6634, 0.6098], ["O", 0.5256, 0.0261, 0.6939], ["Al", 0.3424, 0.84, 0.5771], ["O", 0.205, 0.4725, 0.2316], ["O", 0.5335, 0.6384, 0.4347], ["Al", 0.8985, 0.6403, 0.4114], ["O", 0.8251, 0.2368, 0.6613], ["O", 0.3268, 0.1109, 0.3348], ["O", 0.1873, 0.0667, 0.4394], ["Al", 0.1462, 0.3675, 0.7168], ["Al", 0.2804, 0.428, 0.8267], ["Al", 0.5121, 0.556, 0.3654], ["O", 0.9843, 0.8074, 0.3714], ["O", 0.2466, 0.5705, 0.8112], ["O", 0.352, 0.5262, 0.5826], ["O", 0.9271, 0.4906, 0.6388], ["Al", 0.6872, 0.377, 0.3707], ["O", 0.4677, 0.9206, 0.3314], ["O", 0.917, 0.2479, 0.4454], ["Al", 0.2228, 0.7321, 0.4503], ["O", 0.9401, 0.4928, 0.8337], ["O", 0.6806, 0.9261, 0.451], ["O", 0.6683, 0.7987, 0.8111], ["O", 0.9233, 0.698, 0.267], ["Al", 0.0614, 0.1738, 0.6068], ["O", 0.0274, 0.4256, 0.7382], ["O", 0.3227, 0.4275, 0.395], ["O", 0.0825, 0.8031, 0.6589], ["Al", 0.3145, 0.0069, 0.4773], ["O", 0.5851, 0.6672, 0.6506], ["O", 0.5497, 0.4121, 0.3546], ["H", 0.9552, 0.7489, 0.2335], ["H", 0.7559, 0.1689, 0.2368], ["H", 0.5742, 0.2394, 0.2416], ["H", 0.5417, 0.4839, 0.2163], ["H", 0.703, 0.5094, 0.8761], ["H", 0.3249, 0.0795, 0.8646], ["H", 0.8861, 0.3981, 0.8475], ["H", 0.5364, 0.0885, 0.927]]}, "definitions": "The barrier for holes is the channel's valence edge less the insulator's, and that for electrons is the insulator's conduction edge less the channel's. By our own rule, the glass's valence edge passes over one filled level for every 20 anions, which in oxides usually puts it 0.2 to 0.7 eV under the highest, and with nitrogen can put it further. Its conduction edge passes over up to as many empty levels that are spread over fewer than ten atoms.", "run_times": ["r²SCAN and HSE06 on the channel in our DFT code, 2 runs (3 to 12 atoms): 8 to 30 s each on 16 vCPUs (AMD EPYC, Intel Xeon).", "melt, quench and vibrations of the glass with PET-MAD, 6 runs (125 atoms): 2,697 to 4,099 s each on 4 vCPUs (AMD EPYC).", "r²SCAN relaxation of the glass in our DFT code, 6 runs (125 atoms): 99 to 333 s each on 16 vCPUs (AMD EPYC, Intel Xeon).", "levels of the glass in our DFT code, once with HSE06 and twice with dielectric-dependent PBE0, 6 runs (125 atoms): 133 to 356 s each on 16 vCPUs (AMD EPYC, Intel Xeon).", "melt and quench of the film with PET-MAD, 16 runs (147 atoms): 881 to 2,013 s each on 4 vCPUs (Intel Xeon).", "relaxation of the sheet on the film with PET-MAD and D3, 16 runs (183 atoms): 422 to 798 s each on 4 vCPUs (AMD EPYC).", "r²SCAN+rVV10 relaxation of the stack in our DFT code, 16 runs (183 atoms): 65 to 716 s each on 16 vCPUs (AMD EPYC, Intel Xeon)."]}